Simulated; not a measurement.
{"formula": "La3InB", "space_group": "Pm-3m", "property": "phonon-limited electrical resistivity", "method": {"name": "An attempt at harmonic phonons and their coupling to the electrons by linear response in r²SCAN, without spin–orbit coupling", "program": "dft", "known_error": "In our tests, several metals that have been made had an imaginary phonon in PBEsol, and of the 48 that didn't, three had one in r²SCAN."}, "structure": {"cell": {"a": 5.348}, "sites": [["La", "3c", 0, 0.5, 0.5], ["In", "1a", 0, 0, 0], ["B", "1b", 0.5, 0.5, 0.5]], "relaxed_in": "r²SCAN", "starting_structure": "a calculated one from the Materials Project"}, "values": {"resistivity_300K_microohm_cm": null}, "ground_state": {"method": "r²SCAN", "program": "dft", "energy_above_hull_meV_per_atom": 196, "magnetic_order": "none"}, "notes_on_the_results": {"notes": ["No value is given. In r²SCAN it has an imaginary harmonic phonon, of 14.6i meV at Γ. The crystal may distort, or be held by its atoms' own motion, or the functional may be wrong. Over the three modes of that frequency, B has 99% of the atoms' mean square displacement. Of the mean square motion between B and its nearest neighbours (La), 30% is along the bonds and the rest across them."]}, "run_times": {"this_property": ["r²SCAN single point, 2 runs (5 atoms): 5 s (54 k-points) and 7 s (9×9×9 k-mesh) on 4 vCPUs (Intel Xeon).", "r²SCAN relaxation (5 atoms, 256 k-points, 2 steps): 9 s on 4 vCPUs (Intel Xeon).", "r²SCAN DFPT electron–phonon coupling with its ground state, Boltzmann resistivity and Eliashberg equations, stopped early after an imaginary phonon (5 atoms, 6×6×6 k-mesh, 3×3×3 q-mesh): 67 s on 16 vCPUs (Intel Xeon).", "Together these used 19 vCPU-minutes."]}}